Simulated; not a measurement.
{"formula": "KClO4", "space_group": "Pnma", "property": "lattice thermal conductivity", "of": {"temperature_K": 300}, "method": {"name": "the phonons' Boltzmann equation with three-phonon, four-phonon and isotope scattering, and wave-like tunnelling between branches, on forces from r²SCAN", "program": "The DFT code, phono3py 4.13 and FourPhonon 1.3, with our own scripts for the force constants", "known_error": "In our tests near 300 K, some in PBEsol, crystals that were too anharmonic for this method or had imaginary modes came out at 0.3 to 4 times the measured value."}, "notes": ["An element's sites are numbered in the order in which the structure lists them.", "Wavevectors q are in the reciprocal axes of the conventional cell.", "The remaining notes are on the crystal's structure and ground state.", "The gap in r²SCAN is typically 20 to 30% too narrow, by our tests."], "caution": "Some of these results are doubtful; see the notes after them.", "structure": {"cell": {"a": 8.788, "b": 5.636, "c": 7.238}, "sites": [["K", "4c", 0.1807, 0.25, 0.1593], ["Cl", "4c", 0.0701, 0.25, 0.6874], ["O", "4c", 0.1951, 0.25, 0.5571], ["O", "4c", 0.4264, 0.25, 0.9084], ["O", "8d", 0.0809, 0.0406, 0.8041]], "relaxed_in": "r²SCAN", "starting_structure": "a measured one from the Crystallography Open Database"}, "values": {"conductivity_W_per_m_K": null}, "ground_state": {"method": "r²SCAN", "program": "dft", "energy_above_hull_meV_per_atom": 28, "magnetic_order": "none"}, "notes_on_the_results": {"notes": ["The conductivity isn't settled, since the calculation gives its phonons a mean width of 38.7% of their frequencies, counting none as over 100%, which is too wide for the method, whose limit is 8%. That width may be the method's error, since the crystal has stiff bonds, with phonons up to 1204 cm⁻¹, and where such bonds swing, as in a molecular ion, this method can overstate four-phonon scattering. Without four-phonon scattering, whose calculated rates are unsure once they are so high, the mean width would be 4.8%. The fitted force constants give no imaginary phonon.", "The solution itself came to 0.67 W/(m K), as a mean over directions. That and the figures below may be far off, and count as no values. In our tests, crystals that were too anharmonic mostly came out at 0.4 to 0.9 times their measured conductivities, but CuI at 4 times. The force constants were fitted to the forces in 58 randomly displaced supercells, with Born charges found by perturbation theory with r²SCAN.", "By direction, the solution came to 0.70 W/(m K) along a, 0.68 along b and 0.64 along c.", "The heat capacity is 1.90 MJ/(m³ K). In displacements as large as classical thermal motion's, the cubic forces are 14% of the harmonic ones. The strongest bonds set that figure, which says little of a loosely held atom. Over all the modes, most of which carry little heat, the phonons' widths are on average 38.7% of their frequencies, and would be 4.8% without four-phonon scattering. Four-phonon collisions make 56% of the scattering of those that carry the heat.", "Half of the heat is carried by phonons below 33 cm⁻¹, and nine tenths below 150, in a spectrum that reaches 1204 and whose widest gap runs from 633 to 950. Half is carried by free paths of over 2.6 nm, in modes that hold 0.61% of the heat capacity. Half is carried by phonons that are faster than 1.8 km/s, and half by those that live longer than 1.5 ps. These medians follow whichever modes still carry the heat, so more scattering can raise them.", "By frequency, in steps of 50 cm⁻¹ from zero, the shares of the heat are 73, 12, 5, 4, 0, 0, 0, 0, 0 and 1%, with 5% above 500. By branch, counted from the lowest at each wavevector, the first 6 carry 25, 24, 25, 2, 2 and 1%, and the other 66 together 22%.", "These are the 8 modes with the largest shares of the heat on this mesh of 245 wavevectors, each with its number of equivalent wavevectors, its frequency, speed and lifetime, and their joint share: branch 3 at q = (0, 1/7, 0), ×2, 29 cm⁻¹, 3.3 km/s, 3.0 ps, 5.4%; branch 3 at q = (0, 1/7, 1/7), ×4, 36 cm⁻¹, 3.0 km/s, 1.8 ps, 4.2%; branch 2 at q = (0, 0, 1/7), ×2, 14 cm⁻¹, 2.1 km/s, 8.0 ps, 4.1%; branch 1 at q = (0, 1/7, 0), ×2, 14 cm⁻¹, 1.7 km/s, 8.0 ps, 3.5%; branch 2 at q = (1/5, 1/7, 1/7), ×8, 28 cm⁻¹, 2.3 km/s, 1.4 ps, 3.2%; branch 3 at q = (1/5, 0, 0), ×2, 27 cm⁻¹, 3.4 km/s, 1.9 ps, 3.2%; branch 3 at q = (0, 0, 1/7), ×2, 26 cm⁻¹, 3.9 km/s, 1.9 ps, 3.2%; branch 1 at q = (1/5, 1/7, 1/7), ×8, 23 cm⁻¹, 1.8 km/s, 2.1 ps, 3.1%. The modes nearest Γ also stand for the longer waves that the mesh misses, so their shares, and those of the lowest frequencies, depend on the mesh. The four-phonon rates are sampled at random, so the lifetime and share of a mode that is scattered mostly that way can be far off.", "It would be 45% higher without four-phonon scattering, 1% higher with one isotope of each element, and the same by relaxation times. Tunnelling between modes gives 81% of it, or 0.55 W/(m K), which is left out of the shares of the heat above. Our own correction for the longest sound waves, which phono3py's mesh samples poorly, gives 4% of the conductivity. In grains of 100 nm, whose walls scatter every phonon, it is 0.67 W/(m K), or 100% as much. That includes 0.55 W/(m K) of tunnelling, which was calculated again with the walls' scattering added to the modes' widths. Of the heat in those grains, tunnelling aside, half is carried below 35 cm⁻¹ and nine tenths below 153, and the lowest three branches carry 73%. With tunnelling, the conductivity within such a grain is 0.70 W/(m K) along a, 0.67 along b and 0.63 along c. Tunnelling isn't calculated again for the mean values without four-phonon scattering and with one isotope of each element, but is held at 0.55 W/(m K).", "By the fitted force constants, the lowest optical mode at Γ is 52 cm⁻¹, moving the atoms mostly along b, with 67% of its kinetic energy on O (40% on O2 and 19% on O3), 20% on Cl and 12% on K; and the lowest mode of the waves that double the cell, at q = (0, 0, 1/2), is 32 cm⁻¹, moving the atoms mostly along b, with 50% of its kinetic energy on O (25% on O3 and 18% on O2), 29% on K and 21% on Cl. Under 40 cm⁻¹ the fit can be off by tens of cm⁻¹, and can hide a weak instability. A mode can be low because its atoms are heavy, so these shares needn't show which atom is held most loosely.", "At 300 K its phonons are strongly damped. Heat then also shifts their frequencies, which is left out, and can change the value by a third or more. The widths and the four-phonon share may be too high, and the conductivity too low, since the crystal has stiff bonds, with phonons up to 1204 cm⁻¹, and where such bonds swing, as in a molecular ion, this method can overstate four-phonon scattering.", "A separate calculation of its harmonic spectrum, by frozen waves, found no imaginary mode at its own wavevectors.", "The remaining notes are on the crystal's structure and ground state.", "Only estimates put some other structures of this formula higher, so one may still be lower. They rest partly on a stored DFT result in the DFT code's r²SCAN+rVV10, shifted by a fit to the scale of the DFT code's r²SCAN, and partly on structures that a learned potential relaxed, and DFT didn't."]}, "run_times": {"this_property": ["Drawing of randomly displaced supercells: 2 s on 4 vCPUs (AMD EPYC).", "r²SCAN single point, 62 runs: from 5 s (72 atoms, 4 k-points) to 25 s (120 atoms, 6 k-points) on 16 vCPUs (AMD EPYC), summing to 14 min.", "r²SCAN DFPT permittivity and Born charges with their ground state (24 atoms, 24 k-points, further k-points of its own for the field's response): 35 s on 4 vCPUs (Intel Xeon 6975P-C).", "phono3py and FourPhonon, phonon Boltzmann transport with three-phonon scattering and randomly sampled four-phonon processes, after a fit of force constants to given forces (24 atoms, 245 three-phonon q-points): 5.8 min on 16 vCPUs (AMD EPYC).", "Together these used 5.2 vCPU-hours."]}}